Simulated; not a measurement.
{"formula": "WO(SO4)2", "space_group": "P2_1/c", "property": "relaxed structure and formation energy", "method": {"name": "r²SCAN+rVV10", "program": "dft", "known_error": "On layered crystals in our tests, it missed measured formation enthalpies by 0.08 eV per atom and volumes by 1.9% on average. Its competing phases and elements may have used any of our builds. Put on one zero, their energies agreed within 0.13 meV per atom in nine of ten, but about one magnetic run in fifty ended in another state."}, "notes": ["The values with spin–orbit coupling rest on a further run, with no atom moved. All the others leave it out.", "The hull is built from a list of measured and predicted phases of these elements, in the same method. Most of those were relaxed by a learned potential and then loosely by DFT, which in a few left the potential's cell as it was.", "In our tests the cohesive energies of 22 transition metals missed by 0.4 eV per atom on average, and a compound carries its elements' errors in proportion.", "A label such as S1 counts that element's sites, in the structure's order.", "The formation energy is relative to bcc W, orthorhombic S₈ and O₂ molecules.", "Our list of phases has no other structure of this formula, so none was compared.", "In a wide-gap oxide of Ti, V, Nb, Ta, Mo or W, the gap in r²SCAN+rVV10 is typically 0 to 15% below the measured edge of absorption, by our tests.", "With spin–orbit coupling a gap in r²SCAN+rVV10 is usually too narrow, so it needn't be nearer the real one than the gap without."], "caution": "Some of these results are doubtful; see the notes after them.", "structure": {"cell": {"a": 7.429, "b": 11.686, "c": 8.97, "beta": 124.24}, "sites": [["W", "4e", 0.1699, 0.1476, 0.2518], ["S", "4e", 0.0477, 0.6725, 0.0868], ["S", "4e", 0.3146, 0.5255, 0.6395], ["O", "4e", 0.0295, 0.7489, 0.7127], ["O", "4e", 0.059, 0.0683, 0.3919], ["O", "4e", 0.1152, 0.2124, 0.6032], ["O", "4e", 0.1481, 0.5925, 0.484], ["O", "4e", 0.2535, 0.5203, 0.7778], ["O", "4e", 0.2592, 0.6577, 0.1283], ["O", "4e", 0.2733, 0.1023, 0.0912], ["O", "4e", 0.4043, 0.1962, 0.4315], ["O", "4e", 0.4703, 0.0621, 0.7884]], "relaxed_in": "r²SCAN+rVV10", "before_relaxation": {"source": "a measured one from the Crystallography Open Database", "space_group": "P2_1/c", "cell": {"a": 7.453, "b": 11.823, "c": 9.028, "beta": 123.84}, "sites": [["W", "4e", 0.1689, 0.1468, 0.2458], ["S", "4e", 0.0431, 0.6733, 0.0889], ["S", "4e", 0.3128, 0.5259, 0.6355], ["O", "4e", 0.0249, 0.7499, 0.7153], ["O", "4e", 0.0623, 0.0706, 0.3897], ["O", "4e", 0.1159, 0.2148, 0.5977], ["O", "4e", 0.1476, 0.5942, 0.4822], ["O", "4e", 0.2516, 0.5189, 0.772], ["O", "4e", 0.2527, 0.6571, 0.1293], ["O", "4e", 0.27, 0.0993, 0.0854], ["O", "4e", 0.4026, 0.1952, 0.4196], ["O", "4e", 0.476, 0.0628, 0.7951]]}}, "values": {"formation_energy_eV_per_atom": -1.595, "energy_above_hull_meV_per_atom": 0, "cohesive_energy_eV_per_atom": 4.94, "band_gap_eV": 4.23, "gap_is_direct": false, "least_direct_gap_eV": 4.25, "density_g_per_cm3": 4.04, "volume_Å3_per_atom": 13.41, "magnetic_order": "none", "formation_energy_with_spin_orbit_eV_per_atom": -1.588, "band_gap_with_spin_orbit_eV": 4.12, "least_direct_gap_with_spin_orbit_eV": 4.16, "dimensions_of_bonding": 2, "is_polar": false, "nearest_neighbours_Å": {"S–O": 1.41, "W–O": 1.67}, "neighbours": {"W": "7 O (1 at 1.67 and 6 at 2.00 to 2.20 Å) [WO₇ pentagonal bipyramid]", "S1 and S2": "4 O at 1.41 to 1.54 Å", "O1, O2, O3, O4, O5 and O7": "1 S at 1.47 to 1.54 Å and 1 W at 2.00 to 2.20 Å (S–O–W 98 to 161°)", "O6 and O9": "1 S at 1.41 Å", "O8": "1 W at 1.67 Å"}, "lowest_mixture_of_other_formulas": [{"formula": "SO3", "space_group": "P2_1/c", "share_of_atoms": 0.667, "formation_energy_eV_per_atom": -1.164, "structure_is_from": "the Materials Project"}, {"formula": "WO3", "space_group": "P-1", "share_of_atoms": 0.333, "formation_energy_eV_per_atom": -2.332, "structure_is_from": "the Materials Project"}], "energy_above_that_mixture_meV_per_atom": -41}, "measured": ["Measured at 153 K: a = 7.453 Å, b = 11.823 Å, c = 9.028 Å and β = 123.84° (Betke and Wickleder, Inorganic Chemistry, 2011; COD 4324295). The relaxed volume is 2.6% smaller. In the measured cell, the relaxed fractional coordinates put every atom within 0.11 Å of its measured place.", "Measured: volume 13.77 Å³/atom (153 K, diffraction)."], "notes_on_the_results": {"notes": ["DFT reaches this structure both by itself and after a learned potential has taken the relaxation's first steps. No distortion of lower symmetry was looked for, except any that an order of spins or orbitals brings, so the crystal may be unstable against one.", "Through its 7 O, W shares edges with 2 S, and corners with 2 S. Through its 4 O, each S shares an edge with 1 W, and a corner with 1 W.", "The strongest bonds, judged by their lengths, form layers, and the shortest contact between those is O–O at 2.81 Å.", "The relaxed crystal is itself among the listed phases, one from the Materials Project, and the Materials Project or the COD lists a sample in its space group.", "No moments survive from a start with parallel spins.", "The band gap is indirect, from Γ to a point near k = (0.33, 0, 0). The least direct gap lies at a point near k = (0.08, 0, 0.07). Here k is in the reciprocal axes of the conventional cell.", "Its band edges weren't searched for again with spin–orbit coupling, so its gap with that may be too wide."]}, "run_times": {"relaxation_and_ground_state": ["The learned potential PET-MAD, first guess at the structure, which DFT may not use (48 atoms): 20 s on 4 vCPUs (Intel Xeon).", "r²SCAN+rVV10 single point, 3 runs (48 atoms): from 9 s (12 k-points) to 18 s (20 k-points, spin-polarised) on 16 vCPUs (AMD EPYC), summing to 42 s.", "r²SCAN+rVV10 relaxation, 3 runs (48 atoms): from 14 s (12 k-points, 8 steps) to 41 s (20 k-points, 11 steps) on 16 vCPUs (AMD EPYC), summing to 78 s.", "r²SCAN+rVV10 single point with band energies, 3 runs (48 atoms, 20 k-points): from 11 s (bands at 10 k-points) to 34 s (bands at 69 k-points) on 16 vCPUs (AMD EPYC), summing to 65 s.", "r²SCAN+rVV10+SOC single point with band energies (48 atoms, 12 k-points, bands at 16 k-points): 43 s on 16 vCPUs (AMD EPYC).", "Together these used 62 vCPU-minutes."]}}